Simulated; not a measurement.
{"formula": "Ti4O7", "space_group": "P-1", "property": "relaxed structure and ground state", "method": {"name": "optB86b-vdW", "program": "VASP 6.6.1", "in_general": "The crystal is relaxed with density functional theory in VASP, a plane-wave PAW code, using optB86b-vdW, a nonlocal van der Waals functional, with spin. DFT starts from a learned potential's guess (PET-MAD or PET-OMat) where that lies near the starting structure, and from the starting structure too where the guess goes far. A few collinear magnetic orders are tried wherever a moment survives, and the relaxation keeps the starting symmetry unless such an order lowers it. All this is at 0 K, for perfectly ordered crystals, without zero-point energy, spin–orbit coupling or a Hubbard U. VASP gives the energies, forces and stresses, and our own optimiser moves the atoms and the cell, with the stress corrected for the finite cutoff.", "caveats": ["The ground state's runs didn't search the filling of the open d or f shell, so a state of lower energy, perhaps with a gap, may have been missed."]}, "structure": {"cell": {"a": 5.582, "b": 6.893, "c": 7.123, "alpha": 64.22, "beta": 71.29, "gamma": 75.3}, "sites": [["Ti", "2i", 0.1837, 0.0957, 0.2643], ["Ti", "2i", 0.1868, 0.0973, 0.761], ["Ti", "2i", 0.2842, 0.6236, 0.5927], ["Ti", "2i", 0.2844, 0.633, 0.0833], ["O", "2i", 0.0257, 0.1744, 0.5186], ["O", "2i", 0.0862, 0.3855, 0.7673], ["O", "2i", 0.1731, 0.7786, 0.798], ["O", "2i", 0.2066, 0.947, 0.0671], ["O", "2i", 0.3535, 0.3364, 0.0862], ["O", "2i", 0.3881, 0.5334, 0.3479], ["O", "2i", 0.4649, 0.8956, 0.3731]], "relaxed_in": "optB86b-vdW", "starting_structure": "a measured one from the Crystallography Open Database", "before_relaxation": {"space_group": "P-1", "cell": {"a": 5.594, "b": 6.913, "c": 7.13, "alpha": 64.09, "beta": 70.98, "gamma": 75.32}, "sites": [["Ti", "2i", 0.1813, 0.0987, 0.2582], ["Ti", "2i", 0.1875, 0.1005, 0.7573], ["Ti", "2i", 0.2826, 0.6281, 0.5915], ["Ti", "2i", 0.2828, 0.6319, 0.0892], ["O", "2i", 0.0271, 0.1692, 0.5218], ["O", "2i", 0.0862, 0.3862, 0.7631], ["O", "2i", 0.1762, 0.7792, 0.8001], ["O", "2i", 0.2091, 0.9468, 0.0622], ["O", "2i", 0.3536, 0.3404, 0.083], ["O", "2i", 0.3915, 0.5318, 0.3456], ["O", "2i", 0.4602, 0.8956, 0.373]]}}, "values": {"volume_Å3_per_atom": 10.53, "density_g_per_cm3": 4.35, "formation_energy_eV_per_atom": -3.184, "band_gap_eV": 0.0, "magnetic_order": "ferromagnetic", "net_spin_moment_μB_per_formula_unit": 0.78, "largest_atomic_spin_moment_μB": 0.25}, "measured": ["Measured at an unlisted temperature: a = 5.594 Å, b = 6.913 Å, c = 7.130 Å, α = 64.09°, β = 70.98° and γ = 75.32° (Hodeau and Marezio, Journal of Solid State Chemistry, 1979; COD 1008049). The relaxed volume is 0.3% smaller. In the measured cell, the relaxed fractional coordinates put every atom within 0.05 Å of its measured place."], "notes_on_the_results": {"notes": ["Relaxed Ti₄O₇: space group P-1, 22 atoms in the primitive cell, 10.53 Å³ per atom, 4.35 g/cm³", "Neighbours: Ti1, Ti2, Ti3 and Ti4 have 6 O at 1.86 to 2.17 Å [TiO₆ octahedron, uneven bonds, angles 77 to 104°]. O1, O3 and O4 have 4 Ti at 1.98 to 2.17 Å. O2, O5, O6 and O7 have 3 Ti at 1.86 to 2.09 Å. The shortest Ti–Ti distance is 2.81 Å.", "Formation energy: −3.184 eV per atom, from ω-Ti (space group P6/mmm; optB86b-vdW puts this form 11 meV per atom lower than hcp Ti) and O₂ molecules.", "Magnetism: ferromagnetic, with a net moment of 0.78 μB per formula unit (μ₀M = 0.079 T). The moments within atomic spheres, whose radii are about 0.4 of each atom's shortest bond and so grow with it, are Ti1 0.06, Ti2 0.06, Ti3 0.17, Ti4 0.25 μB.", "This is the lowest state found from nine collinear starts. On the structure relaxed from parallel spins, rougher runs with fewer k-points give the states these energies in meV per magnetic atom: parallel, 0; parallel on Ti4 with Ti3 opposed (0.2 μB on only half of the Ti), +6.3; no moments, +8.8. With each relaxed and with the full k-points, the best other state lies 4.4 meV per magnetic atom higher. The atoms that count as magnetic here are half of the Ti.", "Band gap (optB86b-vdW): none, so it is a metal. The density of states at the Fermi level, averaged over about 0.1 eV, is 0.46 per eV per atom. Its spin polarisation is 31%, in favour of the majority spin."]}, "run_times": {"this_calculation": ["The learned potential PET-MAD, first guess at the structure, which DFT may not use (22 atoms): 12 s on 4 vCPUs (AMD EPYC).", "VASP, optB86b-vdW single point, 13 runs: from 2.5 min (22 atoms, 24 k-points, spin-polarised, light settings) to 42 min (44 atoms, 32 k-points, spin-polarised, light settings) on 32 vCPUs, summing to 2.2 h.", "The learned potential PET-OMat, finite-difference Hessian to precondition DFT's relaxation, 2 runs (22 atoms): 10 to 15 s each on 4 vCPUs (AMD EPYC).", "VASP, optB86b-vdW relaxation, 2 runs (22 atoms, 100 k-points, 5 steps): 17 min and 30 min (spin-polarised) on 32 vCPUs (AMD EPYC).", "VASP, optB86b-vdW single point with band energies (22 atoms, 210 k-points, bands at 294 k-points, spin-polarised): 49 min on 32 vCPUs (AMD EPYC).", "Together these used 122 vCPU-hours."]}}